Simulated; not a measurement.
{"formula": "ZnCN2", "space_group": "I-42d", "property": "point defect", "of": {"defect": "Si on N's site"}, "method": {"name": "r²SCAN supercell at one k-point, searched from several starting structures in PBEsol, relaxed in VASP, given its energies by single points in our DFT code, corrected for its size, and set against HSE06's band edges, with VASP's changes of energy in a larger supercell of 160 atoms", "program": "VASP 6.6.1 for the supercells' structures, with our DFT code for their energies, our DFT code for the band edges and the permittivity, and pydefect 0.10.1 for the correction", "known_error": "Twenty-four acceptors' levels were 0.26 eV from measured ones on average, and mostly too deep, and localised holes were up to 0.8 eV too deep; formation energies were 0.5 eV off for Schottky and Frenkel pairs, nearly all in halides, and a like calculation of neutral oxygen vacancies was 0.8 eV off; those tests had no larger supercell, with which 21 acceptors' error fell from 0.22 to 0.16 eV. All those tests but the oxygen vacancies' had VASP's energies for the supercells, and not our DFT code's. The cells weren't relaxed again in our DFT code, which would usually change the energies only slightly."}, "notes": ["Charges from +3 to −1 were calculated, in a supercell of 64 atoms whose images lie 10.3 Å apart. There, at one mean-value k-point, away from Γ, VASP relaxed 16 defect structures with PBEsol, and then, with r²SCAN, the best at each charge that the defect held. A relaxation stops, often at its first step in the second functional, once it is predicted to gain under 4 meV more in the first or 8 meV in the second, and that gain is counted. One that runs out of steps may have up to 50 meV left. The size correction (after Kumagai and Oba) uses a static permittivity of 5.7 to 8.7 by axis.", "The remaining notes are on the crystal's structure and ground state.", "The gap in r²SCAN is typically 20 to 30% too narrow, by our tests."], "caution": "Some of these results are doubtful; see the notes after them.", "structure": {"cell": {"a": 8.786, "c": 5.411}, "sites": [["Zn", "8d", 0.0464, 0.25, 0.125], ["C", "8d", 0.5685, 0.25, 0.125], ["N", "16e", 0.0723, 0.6912, 0.4202]], "relaxed_in": "r²SCAN", "starting_structure": "a measured one from the Crystallography Open Database"}, "values": {"host_band_gap_eV": 4.9, "stable_charges": [3, 1, 0, -1], "further_charges_may_be_stable": true, "transition_levels": [{"charges": "+3/+1", "above_valence_band_eV": 1.47, "below_conduction_band_eV": 3.43}, {"charges": "+1/0", "above_valence_band_eV": null, "below_conduction_band_eV": null}, {"charges": "0/-1", "above_valence_band_eV": 2.96, "below_conduction_band_eV": 1.93, "kind": "hole localised at the defect"}], "formation_energy_with_fermi_level_at_valence_band_top_eV": {"+3": 1.81, "+2": 3.47, "+1": 4.75, "0": 6.61, "-1": 9.58}, "formation_energy_with_fermi_level_in_mid_gap_eV": 6.61, "growth_for_these_energies": {"chemical_potentials_from_elements_at_0_K_eV": {"Si": -3.27, "N": -0.3}, "in_equilibrium_with": ["elemental C", "elemental Zn", "solid ZnSiN₂ from the Materials Project"]}, "unpaired_electrons": {"+3": 0, "+1": 0, "0": 1, "-1": 0}}, "ground_state": {"method": "r²SCAN", "program": "our DFT code", "energy_above_hull_meV_per_atom": 0, "magnetic_order": "none"}, "notes_on_the_results": {"notes": ["Aligned by the mean electrostatic potential, HSE06's valence-band top lies 0.58 eV below r²SCAN's, and its conduction-band bottom 0.44 eV above r²SCAN's, whose gap is 3.89 eV with the supercell's settings. Unless it is said below, a deep level stays put while those edges move, so its depth changes by that edge's shift.", "The formation energies and levels are from single points in our DFT code with r²SCAN, at the same k-point, on the structures that VASP relaxed: the perfect cell's and the defect's at charges of +3, +2, +1, 0 and −1, and also as the trapped hole distorts it. The elements' energies are our DFT code's too, as the chemical potentials are. The structures, the spins, the orbitals that decide which states count, the changes in the larger supercell and the relaxation that follows a capture are VASP's. So are r²SCAN's own gap and band edges above.", "With r²SCAN, VASP also relaxed the states that are stable or nearly so in a larger supercell, of 160 atoms whose images lie 13.6 Å apart, and corrected them likewise. That changed their energies by +0.33 eV at +3, +0.21 eV at +2, +0.01 eV at +1, −0.11 eV at 0, −0.12 eV at 0 with the hole trapped and +0.01 eV at −1. The results include those changes, while the structures, the relaxation that follows a capture and any other state's energy are the first cell's. Counting from the valence-band top, the first cell alone gave (+3/+1) at 1.63 eV; (+1/0) unsettled at 1.99 eV; (0/−1) at 2.84 eV. A still larger cell might move (+3/+1), (0/−1) and the formation energy by up to as much again, either way.", "The level (+3/+1) takes more than one electron at once (negative U), and there the charge +2 lies 0.18 eV higher. The level (+1/0) isn't settled, since if the localised hole comes out too deep, it comes out too near the valence band. The crossing (+1/−1) doesn't depend on that, and lies 2.41 eV above the valence-band top. At the level (0/−1) the hole is localised on and around one Si (one with 1 C and 3 Zn neighbours). Its energy is taken from the orbital that it empties, in the distorted cell with that orbital filled, since r²SCAN would spread it out, and moves with the valence-band top from r²SCAN to HSE06.", "At a charge of −1, it has 1 C at 1.73 Å and 2 Zn at 2.31 Å, where N had 1 C at 1.22 Å and 2 Zn at 1.98 to 2.03 Å, and lies 0.8 Å off the site. At a charge of +1, it has 1 C at 1.83 Å, 1 N at 1.87 Å and 2 Zn at 2.34 Å, where N had 1 C at 1.22 Å and 2 Zn at 1.98 to 2.03 Å, and lies 0.9 Å off the site, and one N atom has moved 0.8 Å towards the defect's site. At a charge of +3, it has 2 N at 1.78 to 1.80 Å and 1 C at 1.92 Å, where N had 1 C at 1.22 Å, and lies 1.4 Å off the site, and 2 Zn atoms have moved 1.1 to 1.4 Å off their sites. At a charge of 0 the defect has the localised hole. 35% of its orbital is on one Si, with 17% on one N, 14% on one C and 6% on one Zn nearby. The Si's bond to C, of 1.73 Å, lengthens by 0.01 Å, and its 3 bonds to Zn, of 2.30 to 2.62 Å, change by between −0.04 and +0.71 Å. The Si moves 0.55 Å relative to those neighbours.", "By these energies the crystal can't form from N₂ at 1000 K and 1 bar (−1.03 eV for N), so the growth that needs the least of that gas is taken, whether or not it is the best.", "The following capture's numbers are only for information, and aren't settled, since the carrier is loosely trapped, and in GaN such a one's emission came out 0.8 eV too low. At a charge of 0 the defect can capture an electron from the conduction-band bottom, which frees 1.93 eV. The atoms then move, by 5.2 amu^½ Å in mass-weighted distance, and give 0.81 eV to phonons, so the emission peaks at 1.13 eV. Of that relaxation, 0.32 eV is the correction for the cell's size, mostly for the ions' polarisation beyond it. The motion and its forces are only those within the cell. By the forces that set off that motion, the phonons' mean energy is 81 meV, and so the Huang–Rhys factor is 9.9. That makes the band 0.60 eV wide at half its height in the cold, and 0.63 eV at 300 K. The two states' parabolas cross 0.39 eV up, which is the classical barrier to capture without light. Any error in HSE06's gap passes into these energies.", "These numbers aren't settled, and are only for information. Counted from the valence-band top, the runs put the level (+1/0) at 1.86 eV.", "The size correction reaches 2.2 eV in the first supercell, so the energy at a charge of +3 is less sure. In GaN, two holes that spread as far over their neighbours as this one still came out about 0.2 eV too deep in the larger supercell. No charge more positive than +3 was calculated, though it may reach one, so a level may be missing, and the formation energy too high. Only the nearest neighbours are listed, so longer bonds may be left out. HSE06 often makes so wide a gap too narrow, by a few tenths of an eV or, in the widest, by over 2 eV, so levels may lie further from one edge or both than is given, and one just inside the true gap may be missed. The edges' error also passes into the formation energies of charged states, and of those with a shallow or localised carrier.", "The remaining notes are on the crystal's structure and ground state.", "Learned potentials relaxed some other structures of this formula and put them higher, and DFT didn't calculate them, so one may still be lower."]}, "run_times": {"this_property": ["Our DFT code, r²SCAN single point, 8 runs: from 4 s (16 atoms, 45 k-points) to 69 s (64 atoms, 1 k-point) on 4 vCPUs, summing to 5.2 min.", "Our DFT code, HSE06 single point with band energies (16 atoms, 45 k-points, bands at 4 k-points): 52 s on 16 vCPUs (AMD EPYC).", "Our DFT code, r²SCAN single point with band energies, 2 runs (16 atoms, 6×6×6 k-mesh): 13 s (bands at 4 k-points) and 32 s (bands at 14 k-points) on 4 vCPUs.", "Our DFT code, r²SCAN DFPT Γ-point phonons, permittivity and Born charges with their ground state (16 atoms, 45 k-points, further k-points of its own for the field's response): 22 s on 16 vCPUs (AMD EPYC).", "pydefect, finite-size charge corrections, 29 runs: 2 to 4 s each on 4 vCPUs, summing to 68 s.", "Its runs, timed or not, include those on the perfect crystal, and any on an element, but not those behind its hull of competing phases."]}}